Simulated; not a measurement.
{"formula": "La2Ru2Zn2C", "space_group": "C2/m", "property": "Bader charges", "method": {"name": "r²SCAN, with Bader's analysis of the density", "program": "our DFT code", "known_error": "In our tests on over 100 crystals, our DFT code's and VASP's mean charges of an element differed by 0.01 e in the median, and by about 0.3 e at most, in perchlorates, where our DFT code's match a calculation with all the electrons."}, "notes": ["A Bader charge is not an oxidation state: in a salt it's usually smaller, and in an alloy it also counts how the atoms share the space.", "Our own script averages the atoms' charges, and gives any maximum of the density on a bond between two like atoms of a non-metal or metalloid to those atoms.", "Electrons between the atoms, as in an electride, count as an atom's unless the density has a maximum there."], "values": {"mean_charges_e": {"La": 1.47, "Ru": -0.48, "Zn": -0.44, "C": -1.09}, "mean_basin_volumes_Å3": {"La": 22.3, "Ru": 20.3, "Zn": 18.5, "C": 12.1}}, "structure": {"cell": {"a": 10.872, "b": 4.121, "c": 7.531, "beta": 127.16}, "sites": [["La", "4i", 0.4338, 0, 0.7096], ["Ru", "4i", 0.196, 0, 0.0675], ["Zn", "4i", 0.1427, 0, 0.6853], ["C", "2a", 0, 0, 0]], "relaxed_in": "r²SCAN", "starting_structure": "a calculated one from the Alexandria database"}, "ground_state": {"method": "r²SCAN", "program": "our DFT code", "energy_above_hull_meV_per_atom": 29, "magnetic_order": "none"}, "run_times": {"this_property": ["Our DFT code, r²SCAN single point with Bader charges (7 atoms, 672 k-points): 14 s on 16 vCPUs (AMD EPYC)."]}}